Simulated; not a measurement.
{"formula": "C20H10La2O18", "space_group": "P-1", "property": "refractive index and optical absorption", "method": {"name": "r²SCAN+rVV10 by independent particles, moved to HSE06's gap, without excitons, local fields, phonons or spin–orbit coupling", "program": "dft", "known_error": "In our tests on 54 crystals with direct gaps over 1.2 eV, it missed the refractive index measured below the gap by 3% on average, while Abbe numbers were about a quarter too high, and absorption near the edge was often only half the measured."}, "notes": ["The onsets share the error of HSE06's gap. In our tests on 150 semiconductors to which it gave 1 to 4 eV, HSE06 missed the measured gap by 0.3 eV on average, and was up to about 1 eV too narrow in ionic ones.", "Coordinates of k are in the reciprocal axes of the conventional cell.", "The remaining notes are on the crystal's structure and ground state.", "The gap in r²SCAN+rVV10 is typically 20 to 30% too narrow, by our tests."], "values": {"refractive_index_at_long_wavelengths": 1.77, "electronic_permittivity": 3.15, "refractive_index_at_589_nm": 1.82, "refractive_index_at_589_nm_by_polarisation": {"at 42° from c": 1.64, "at 30° from a": 1.87, "at 32° from b": 1.94}, "birefringence_at_long_wavelengths": 0.262, "birefringence_at_589_nm": 0.3, "abbe_number": 22, "onset_of_direct_absorption_at_1_per_μm_eV": 3.82, "onset_above_band_gap_eV": 0.0, "onset_of_direct_absorption_at_10_per_μm_eV": 3.88, "direct_absorption_at_589_nm_per_μm": 0, "efficiency_of_an_ideal_solar_cell_0.5_μm_thick_by_direct_absorption_percent": 0.2}, "structure": {"cell": {"a": 6.408, "b": 9.372, "c": 9.532, "alpha": 88.87, "beta": 75.1, "gamma": 76.92}, "sites": [["La", "2i", 0.1446, 0.0592, 0.2793], ["H", "2i", -0.0185, 0.5709, 0.7436], ["H", "2i", 0.2882, 0.0007, 0.7836], ["H", "2i", 0.198, 0.5651, 0.3783], ["H", "2i", 0.2785, 0.0719, 0.6365], ["H", "2i", 0.3127, 0.338, 0.9013], ["C", "2i", 0.1672, 0.6191, 0.8518], ["C", "2i", 0.293, 0.2804, 0.4228], ["C", "2i", 0.3306, 0.5369, 0.4322], ["C", "2i", 0.3379, 0.5593, 0.9295], ["C", "2i", 0.3433, 0.7946, 0.4148], ["C", "2i", 0.391, 0.8188, 0.9724], ["C", "2i", 0.3942, 0.4082, 0.9465], ["C", "2i", 0.4005, 0.3916, 0.4657], ["C", "2i", 0.4278, 0.6456, 0.4651], ["C", "2i", 0.444, 0.6535, 0.9833], ["O", "2i", 0.0853, 0.5206, 0.8014], ["O", "2i", 0.1086, 0.7516, 0.8356], ["O", "2i", 0.1463, 0.3215, 0.3534], ["O", "2i", 0.1477, 0.8648, 0.4789], ["O", "2i", 0.1902, 0.0331, 0.7209], ["O", "2i", 0.2332, 0.8915, 0.068], ["O", "2i", 0.3504, 0.1482, 0.4524], ["O", "2i", 0.4546, 0.8394, 0.3024], ["O", "2i", 0.4853, 0.1272, 0.1291]], "relaxed_in": "r²SCAN+rVV10", "starting_structure": "a measured one from the Crystallography Open Database"}, "ground_state": {"method": "r²SCAN+rVV10", "program": "dft", "energy_above_hull_meV_per_atom": 135, "magnetic_order": "none"}, "notes_on_the_results": {"notes": ["Every transition is moved up by 0.98 eV, which makes the least direct gap 3.82 eV, as in HSE06. That is also its band gap.", "The transition across r²SCAN+rVV10's least direct gap, at the zone-boundary point k = (0.5, 0, 0), is weak: its Kane energy 2|p|²/m is 0.34 eV, as a mean over polarisations. The first transition at that point whose mean Kane energy is 1 eV or more lies 1.82 eV higher. But absorption is strong just above that gap, so the transition across the least direct gap doesn't describe the edge.", "Some polarisation reaches 1 per μm at 3.82 eV, and at 4.40 eV all of them do, a spread of 0.58 eV. The first polarisation lies at 28° from b and the last at 39° from b, 26° apart. In between, the strongest absorption falls back to 1.2 per μm, at 4.12 eV.", "Up to 11 eV, the mean ε₂, smoothed, has 6 peaks, of which the lowest in energy and the most prominent are 0.94 at 3.9 eV, 2.7 at 5.1 eV, 3.1 at 5.7 eV and 2.1 at 6.4 eV.", "Local fields, which are strong in a molecule or a molecular ion, would lower the index most along its bonds, and can halve the birefringence, though they hardly changed a carbonate's. r²SCAN+rVV10 misplaces the f levels of La, so the transitions from or to them are unreliable."]}, "run_times": {"this_property": ["HSE06 single point with band energies (50 atoms, 24 k-points, bands at 5 k-points): 61 s on 32 vCPUs (AMD EPYC).", "r²SCAN+rVV10 single point with independent-particle optics, 2 runs (50 atoms, 40 k-points): 37 s (1 k-point for the optics, 96 empty bands) and 10 min (151 empty bands) on 16 vCPUs (AMD EPYC).", "Together these used 3.5 vCPU-hours."]}}